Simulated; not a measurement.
{"material": "amorphous SiO₂/largely crystalline HfO₂ with an oxide layer of 50% Ca and 50% Y", "family": "dipole layers between amorphous silica and largely crystalline hafnia", "design": {"dopant": "Ca", "codopant": "Y", "share": 50}, "added_cations_1e14_per_cm2": {"Ca": 3.63, "Y": 3.63}, "method": "Learned potentials made this structure. NEP89 quenched the two films, and PET-MAD relaxed them, and then, with every mass set to 25 u, melted the middle of the stack at 5000 K, held it at 3200 K for 4.5 ps, cooled it to 1400 K in 9 ps and then to 100 K, and relaxed it. r²SCAN at 500 eV (PAW, Γ point, dipole correction) then relaxed it for up to 12 steps, towards 0.12 eV/Å. Atoms tagged 0 stayed where the potentials put them, and those tagged 2 moved as one body. The undoped stacks' and crystalline oxides' values were calculated beforehand in the DFT code, with the same PAW files. A threshold shift is the vacuum step of a blank, which is the same stack with a layer of HfO₂, less this stack's.", "check_against_measurements": "This method missed its check: for six elements, differences between mean shifts were 0.32 V off, where 0.25 was allowed and predicting no change gives 0.44. That supports a large change's direction, and not its size. The other quantities are unchecked. No measured shift was compared for Ca. Measured with Y alone, in other stacks: −0.14 V for 0.1 nm of its oxide, and −0.22 V for 0.7 nm (Zheng et al., IEEE Transactions on Electron Devices, 2022).", "limits": "There is no silicon channel, gate metal or fixed charge, and the layer was put at the interface by hand. The potentials have no explicit long-range electrostatics. PET-MAD's energies favour large dipoles more than r²SCAN's do, so it probably exaggerates differences between layers. The slab's free faces can set its gap. The melt's height is fixed by an assumed volume for each oxide, which the added thickness mostly repeats.", "note": "This is one small glass. Its step scatters from glass to glass by 0.6 to 1.2 V, depending on the layer, so only the mean of many is a prediction. A state's shares are as the DFT code divides it among the atoms, and another division would give other shares.", "zero_of_the_shifts": "The blank only adds HfO₂ to HfO₂, which should shift nothing, yet its vacuum step lies 0.26 ± 0.05 V from that of the stack with no layer, for an unknown cause. So the zero of these shifts is unsure by about that much, and those from the blank were mostly more negative than the measured ones.", "threshold_shift_of_all_cells_V": {"mean": -0.735, "standard_error": 0.08, "cells": 128, "mean_from_the_stack_with_no_layer": -0.47}, "r2SCAN": {"vacuum_step_hafnia_less_silica_eV": -0.6, "slab_gap_eV": 4.078, "highest_filled_state_shares": {"O": 0.95, "Si": 0.0, "Hf": 0.03, "Y": 0.0, "Ca": 0.01}, "lowest_empty_state_shares": {"O": 0.39, "Si": 0.0, "Hf": 0.6, "Y": 0.0, "Ca": 0.0}, "threshold_shift_V": -0.893, "largest_force_left_eV_per_angstrom": 0.089, "dopants": {"Ca": {"effective_coordination_number": 4.78, "oxygen_bond_angstrom": 2.379, "share_of_its_oxygens_on_Si": 0.35, "share_of_its_oxygens_on_Hf": 0.7}, "Y": {"effective_coordination_number": 5.56, "oxygen_bond_angstrom": 2.268, "share_of_its_oxygens_on_Si": 0.35, "share_of_its_oxygens_on_Hf": 0.7}}, "Si_O_Si_bridges": 44, "oxygens_on_one_Si": 8, "O_O_bonds": 0}, "HSE06_on_that_structure": {"vacuum_step_hafnia_less_silica_eV": -0.712, "slab_gap_eV": 5.109}, "structure_from_the_learned_potentials": {"cell_angstrom": [10.5, 10.5, 29.0], "elements": "O Si Si O O Si Si O O Si O O Si O O O O O Si O O O O O O O O O Si O O Si O O O Si Si O O O Si O O O Si O O Si O O Si Si Si O Si O O O O Si O O Si Si Si O Si Si O O O O Hf Hf O Hf Hf O O O Hf Hf O O O O O O O O O O Hf O O O Hf Hf Hf O O O O O O Hf O Hf O O O O O O O O O Hf Hf Hf O O O Hf O O O Hf O O Hf Hf Hf O O Hf O O Hf O O Hf O Hf O Y O O Y O O O Ca Ca Ca O O O Y Y O Ca", "tags": "100010111110100100110000101010101110111100001000010111000110101000100110121112112212122212122221121221112221121211222221211111121211212222111122111111111111111111", "positions_angstrom": [[10.294, 0.077, 9.992], [2.773, 7.508, 6.119], [5.548, 6.995, 6.923], [3.584, 1.217, 7.864], [2.428, 1.693, 10.115], [3.217, 6.475, 8.63], [10.233, 4.881, 10.65], [9.596, 0.091, 15.734], [4.319, 10.267, 9.953], [4.704, 9.76, 11.451], [7.656, 2.645, 9.19], [2.497, 7.604, 7.719], [8.28, 1.102, 15.821], [8.548, 8.969, 5.961], [0.393, 4.509, 6.698], [0.26, 9.111, 12.218], [6.854, 7.806, 7.435], [10.115, 5.268, 9.061], [3.834, 1.249, 9.445], [4.722, 8.131, 11.547], [9.142, 8.653, 8.532], [6.147, 5.694, 6.162], [2.276, 0.732, 5.732], [8.913, 0.657, 7.499], [0.842, 3.705, 10.868], [10.33, 0.14, 5.354], [0.788, 1.239, 12.117], [8.212, 4.478, 7.405], [10.272, 0.082, 11.61], [4.796, 1.503, 5.582], [8.894, 4.324, 11.318], [2.027, 4.667, 6.652], [3.082, 6.51, 10.222], [8.789, 0.265, 12.171], [5.02, 2.258, 9.893], [0.05, 9.358, 8.952], [6.153, 3.327, 9.438], [3.671, 10.417, 12.479], [6.143, 10.351, 11.993], [2.244, 7.749, 12.233], [6.69, 4.342, 6.862], [7.545, 0.778, 5.238], [4.416, 7.71, 5.967], [2.776, 3.269, 6.242], [7.409, 0.718, 11.459], [5.593, 3.934, 8.005], [2.401, 5.958, 5.684], [9.656, 5.201, 7.513], [9.346, 6.672, 6.903], [7.173, 2.252, 11.909], [8.824, 0.057, 5.966], [1.728, 2.43, 11.379], [0.838, 7.769, 11.375], [0.892, 8.281, 9.847], [1.202, 10.078, 6.059], [2.55, 5.073, 8.14], [4.798, 6.534, 8.284], [0.167, 6.302, 11.417], [2.826, 2.923, 12.412], [6.364, 1.635, 5.995], [6.386, 4.36, 10.658], [6.475, 1.238, 7.577], [7.41, 3.934, 11.911], [3.366, 1.736, 6.349], [7.773, 1.135, 8.561], [0.888, 9.844, 7.65], [3.616, 6.946, 11.689], [8.456, 7.984, 7.227], [6.737, 3.186, 5.75], [3.878, 5.759, 12.689], [7.55, 0.252, 9.89], [1.851, 8.677, 5.466], [4.525, 1.644, 19.707], [4.498, 2.189, 23.336], [7.036, 0.563, 14.929], [8.022, 3.682, 19.529], [0.886, 6.921, 19.554], [2.747, 1.041, 23.76], [1.165, 8.728, 18.771], [9.536, 7.208, 18.855], [2.745, 10.107, 22.233], [6.25, 10.105, 22.231], [4.413, 8.942, 17.618], [4.497, 3.442, 21.754], [1.32, 6.244, 17.745], [6.25, 8.732, 23.701], [9.748, 8.731, 23.712], [8.008, 8.694, 21.75], [2.282, 0.892, 15.083], [2.745, 6.293, 23.761], [3.218, 7.193, 19.449], [4.498, 0.718, 21.945], [9.745, 4.851, 22.237], [7.997, 5.97, 21.941], [6.248, 1.04, 23.759], [4.472, 5.495, 17.542], [7.603, 6.937, 18.318], [4.497, 7.44, 23.333], [0.821, 5.121, 16.086], [0.989, 8.694, 21.75], [8.0, 3.444, 21.752], [3.066, 10.106, 20.103], [6.354, 4.771, 20.201], [6.714, 2.071, 19.575], [0.996, 0.721, 21.944], [2.744, 4.853, 22.239], [4.496, 5.967, 21.946], [1.127, 0.127, 19.466], [7.853, 4.898, 17.95], [6.249, 3.482, 23.707], [2.21, 1.933, 19.782], [8.0, 0.721, 21.941], [8.867, 2.605, 15.643], [1.176, 3.536, 17.437], [0.996, 3.442, 21.757], [2.743, 8.733, 23.701], [6.247, 6.292, 23.76], [8.0, 2.188, 23.335], [6.247, 4.854, 22.236], [3.041, 4.298, 13.862], [4.498, 8.692, 21.75], [4.39, 3.43, 19.059], [2.413, 4.9, 20.087], [4.597, 8.657, 19.628], [1.322, 0.563, 17.558], [9.698, 10.294, 20.072], [9.912, 4.809, 20.113], [7.999, 7.44, 23.332], [7.562, 9.06, 18.313], [9.743, 3.48, 23.711], [7.865, 0.326, 19.254], [3.12, 10.383, 16.669], [0.994, 7.441, 23.334], [9.634, 2.35, 19.244], [9.744, 6.288, 23.762], [9.748, 10.102, 22.235], [9.747, 1.037, 23.762], [0.995, 5.968, 21.946], [4.496, 5.392, 19.492], [5.964, 10.239, 20.081], [4.248, 1.161, 17.785], [0.921, 3.444, 19.503], [2.747, 3.482, 23.712], [0.996, 2.187, 23.339], [2.569, 5.773, 15.335], [3.197, 7.121, 16.992], [9.794, 6.194, 15.678], [7.179, 4.503, 13.347], [0.514, 1.884, 15.915], [1.197, 3.688, 14.674], [5.875, 7.136, 19.414], [4.346, 3.285, 14.82], [3.783, 3.401, 16.978], [5.105, 1.291, 13.903], [10.307, 8.477, 16.811], [7.656, 0.87, 17.335], [4.449, 9.924, 15.182], [7.088, 7.309, 16.434], [2.27, 9.618, 13.852], [6.367, 9.41, 16.383], [2.003, 8.737, 15.887], [7.849, 5.009, 15.449]]}, "structure_after_r2SCAN": {"cell_angstrom": [10.5, 10.5, 29.0], "elements": "O Si Si O O Si Si O O Si O O Si O O O O O Si O O O O O O O O O Si O O Si O O O Si Si O O O Si O O O Si O O Si O O Si Si Si O Si O O O O Si O O Si Si Si O Si Si O O O O Hf Hf O Hf Hf O O O Hf Hf O O O O O O O O O O Hf O O O Hf Hf Hf O O O O O O Hf O Hf O O O O O O O O O Hf Hf Hf O O O Hf O O O Hf O O Hf Hf Hf O O Hf O O Hf O O Hf O Hf O Y O O Y O O O Ca Ca Ca O O O Y Y O Ca", "tags": "100010111110100100110000101010101110111100001000010111000110101000100110121112112212122212122221121221112221121211222221211111121211212222111122111111111111111111", "positions_angstrom": [[10.273, 0.088, 9.97], [2.773, 7.508, 6.119], [5.548, 6.995, 6.923], [3.584, 1.217, 7.864], [2.424, 1.711, 10.107], [3.217, 6.475, 8.63], [10.214, 4.884, 10.65], [9.252, 0.276, 15.669], [4.313, 10.262, 9.9], [4.668, 9.81, 11.425], [7.657, 2.652, 9.168], [2.497, 7.604, 7.719], [7.952, 1.298, 15.727], [8.548, 8.969, 5.961], [0.393, 4.509, 6.698], [0.165, 9.103, 12.18], [6.854, 7.806, 7.435], [10.115, 5.268, 9.061], [3.827, 1.253, 9.442], [4.7, 8.184, 11.562], [9.142, 8.653, 8.532], [6.147, 5.694, 6.162], [2.276, 0.732, 5.732], [8.913, 0.657, 7.499], [0.789, 3.675, 10.861], [10.33, 0.14, 5.354], [0.777, 1.213, 12.099], [8.212, 4.478, 7.405], [10.219, 0.09, 11.586], [4.796, 1.503, 5.582], [8.853, 4.384, 11.311], [2.027, 4.667, 6.652], [3.064, 6.56, 10.211], [8.755, 0.314, 12.174], [5.017, 2.258, 9.894], [0.05, 9.358, 8.952], [6.148, 3.322, 9.428], [3.592, 10.508, 12.37], [6.094, 10.41, 11.963], [2.212, 7.815, 12.214], [6.69, 4.342, 6.862], [7.545, 0.778, 5.238], [4.416, 7.71, 5.967], [2.776, 3.269, 6.242], [7.37, 0.764, 11.464], [5.593, 3.934, 8.005], [2.401, 5.958, 5.684], [9.656, 5.201, 7.513], [9.346, 6.672, 6.903], [7.159, 2.311, 11.856], [8.824, 0.057, 5.966], [1.709, 2.424, 11.375], [0.807, 7.779, 11.369], [0.883, 8.279, 9.838], [1.202, 10.078, 6.059], [2.55, 5.073, 8.14], [4.798, 6.534, 8.284], [0.176, 6.294, 11.419], [2.784, 2.951, 12.417], [6.364, 1.635, 5.995], [6.366, 4.4, 10.604], [6.475, 1.238, 7.577], [7.36, 3.991, 11.876], [3.366, 1.736, 6.349], [7.773, 1.135, 8.561], [0.888, 9.844, 7.65], [3.582, 7.012, 11.678], [8.456, 7.984, 7.227], [6.737, 3.186, 5.75], [3.833, 5.802, 12.647], [7.543, 0.273, 9.896], [1.851, 8.677, 5.466], [4.153, 1.82, 19.619], [4.107, 2.366, 23.199], [6.731, 0.763, 14.799], [7.632, 3.878, 19.397], [0.56, 7.062, 19.393], [2.356, 1.217, 23.623], [0.807, 8.9, 18.629], [9.206, 7.374, 18.668], [2.354, 10.283, 22.096], [5.859, 10.281, 22.094], [4.089, 9.119, 17.487], [4.107, 3.618, 21.617], [0.983, 6.451, 17.547], [5.859, 8.909, 23.564], [9.357, 8.908, 23.575], [7.618, 8.87, 21.612], [2.016, 1.072, 14.982], [2.354, 6.47, 23.624], [2.854, 7.377, 19.287], [4.107, 0.894, 21.808], [9.354, 5.028, 22.1], [7.606, 6.146, 21.804], [5.858, 1.216, 23.622], [4.113, 5.645, 17.416], [7.261, 7.15, 18.212], [4.106, 7.616, 23.196], [0.541, 5.29, 15.905], [0.598, 8.87, 21.612], [7.609, 3.62, 21.615], [2.692, 10.282, 19.963], [5.971, 4.953, 20.064], [6.337, 2.262, 19.45], [0.606, 0.897, 21.807], [2.353, 5.029, 22.102], [4.105, 6.143, 21.809], [0.753, 0.282, 19.335], [7.48, 5.102, 17.828], [5.858, 3.658, 23.57], [1.818, 2.114, 19.65], [7.609, 0.897, 21.804], [8.559, 2.792, 15.552], [0.806, 3.725, 17.299], [0.605, 3.619, 21.62], [2.352, 8.909, 23.564], [5.856, 6.468, 23.623], [7.609, 2.364, 23.198], [5.856, 5.03, 22.099], [2.86, 4.431, 13.814], [4.108, 8.868, 21.612], [3.993, 3.605, 18.983], [1.986, 5.112, 19.923], [4.237, 8.839, 19.501], [1.007, 0.755, 17.437], [9.324, 10.48, 19.939], [9.528, 5.003, 19.978], [7.608, 7.616, 23.195], [7.193, 9.26, 18.232], [9.352, 3.656, 23.574], [7.495, 0.525, 19.149], [2.789, 10.564, 16.593], [0.603, 7.617, 23.197], [9.24, 2.533, 19.105], [9.353, 6.464, 23.624], [9.357, 10.278, 22.098], [9.356, 1.213, 23.625], [0.604, 6.145, 21.808], [4.121, 5.571, 19.356], [5.58, 10.431, 19.957], [3.913, 1.333, 17.695], [0.519, 3.608, 19.37], [2.356, 3.659, 23.575], [0.606, 2.363, 23.202], [2.29, 5.965, 15.154], [2.887, 7.3, 16.846], [9.505, 6.327, 15.485], [7.04, 4.579, 13.28], [0.201, 2.046, 15.79], [1.001, 3.811, 14.55], [5.506, 7.32, 19.294], [4.143, 3.473, 14.823], [3.406, 3.531, 16.918], [4.819, 1.505, 13.812], [9.984, 8.592, 16.648], [7.274, 1.064, 17.215], [4.131, 10.093, 15.066], [6.799, 7.511, 16.324], [2.164, 9.786, 13.779], [6.063, 9.61, 16.272], [1.707, 8.915, 15.768], [7.528, 5.186, 15.385]]}, "run_times": ["melt and quench of 2 cells with the learned potential PET-MAD, 64 runs (162 atoms): 2,284 to 5,014 s each on 4 vCPUs (AMD EPYC, Intel Xeon).", "r²SCAN relaxation, 128 runs (162 atoms): 101 to 951 s each on 16 vCPUs (AMD EPYC, Intel Xeon).", "HSE06 single point, 4 runs (162 atoms): 421 to 576 s each on 16 vCPUs (AMD EPYC)."]}